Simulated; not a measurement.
{"formula": "La6Bi2As3Te", "space_group": "C2/m", "property": "plasma frequency and Fermi velocity", "method": {"name": "r²SCAN+rVV10", "program": "The DFT code and BoltzTraP2 26.3.1", "known_error": "In our tests on 28 metals, its plasma frequencies missed the measured ones by 13% in the median and were mostly too high, most of all in the magnets Fe and FeSn, at 1.7 and 2.6 times the measured."}, "notes": ["BoltzTraP2 interpolated the bands from 3554 irreducible k-points. The sums over the Fermi surface are at 300 K, without spin–orbit coupling. The plasma frequency is Drude's, unscreened. All electrons are taken to have one mean free path λ, which isn't calculated. Correlations that make electrons heavier are left out."], "structure": {"cell": {"a": 19.683, "b": 4.483, "c": 9.046, "beta": 103.98}, "sites": [["La", "4i", 0.1627, 0, 0.0937], ["La", "4i", 0.1718, 0, 0.5728], ["La", "4i", 0.4954, 0, 0.7638], ["Bi", "4i", 0.3343, 0, 0.1685], ["As", "2a", 0, 0, 0], ["As", "4i", 0.3342, 0, 0.666], ["Te", "2c", 0, 0, 0.5]], "relaxed_in": "r²SCAN+rVV10", "starting_structure": "a calculated one from the Alexandria database"}, "values": {"plasma_frequency_eV": 2.61, "rms_fermi_velocity_1e5_m_per_s": 5.96, "resistivity_times_mean_free_path_1e-16_ohm_m2": 43.6, "lowest_plasma_frequency_eV": 2.44, "highest_plasma_frequency_eV": 2.73, "resistivity_times_mean_free_path_along_best_axis_1e-16_ohm_m2": 39.6, "resistivity_times_mean_free_path_along_worst_axis_1e-16_ohm_m2": 50.5}, "ground_state": {"method": "r²SCAN+rVV10", "program": "dft", "energy_above_hull_meV_per_atom": 12, "magnetic_order": "none"}, "notes_on_the_results": {"notes": ["The plasma frequency is 2.73 eV along b, 2.65 at 16° from the normal to the ab plane and 2.44 at 16° from a, with a root mean square of 2.61. On their own k-mesh, these sums have 0.24 states per eV and atom at the Fermi level.", "The resistivity times λ is 39.6 × 10⁻¹⁶ Ω m² along b, 42.0 at 10° from the normal to the ab plane and 50.5 at 10° from a, with a harmonic mean of 43.6."]}, "run_times": {"this_property": ["r²SCAN+rVV10 single point with band energies, 10 runs (12 atoms, 135 k-points): from 20 s (bands at 60 k-points) to 2.0 min (bands at 1,777 k-points) on 16 vCPUs (AMD EPYC), summing to 9.2 min.", "BoltzTraP2, band interpolation and Boltzmann transport, 4 runs (12 atoms, 3 bands): from 3 s (396 irreducible k-points) to 7 s (1,171 irreducible k-points) on 4 vCPUs (Intel Xeon), summing to 19 s.", "BoltzTraP2, band interpolation and Boltzmann transport (12 atoms, 3 bands, 3,554 irreducible k-points): 26 s on 32 vCPUs (AMD EPYC).", "Together these used 2.7 vCPU-hours."]}}